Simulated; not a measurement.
{"formula": "ZnInAlSe4", "space_group": "I-4", "property": "Raman spectrum", "method": {"name": "harmonic modes at Γ, from force constants by displacements in r²SCAN+rVV10, and Born charges and Raman tensors by perturbation theory in r²SCAN, with Placzek's formula for a powder's areas at 532 nm and 300 K, off resonance", "program": "The DFT code, with our own scripts for the modes, their symmetries and their areas", "known_error": "In our tests on 40 insulators, half of 110 measured Raman lines were met within 1.4%, and nine in ten within 7%; the line of largest area was the one that is measured strongest in 8 of 10 crystals (whose spectra we took from memory), and no efficiency was set against a measured one."}, "notes": ["Strongest means of largest area. Widths aren't calculated, and a narrow line may stand taller.", "Only a few kinds of bond are examined in naming a mode's motion, so it may also stretch others.", "Stability away from Γ wasn't calculated.", "The remaining notes are on the crystal's structure and ground state.", "The gap in r²SCAN+rVV10 is typically 20 to 30% too narrow, by our tests."], "caution": "Some of these results are doubtful; see the notes after them.", "values": {"lines_allowed_by_symmetry": 13, "strongest_line_cm-1": 140, "strongest_line_percent_of_area": 58, "strongest_line_efficiency_1e-9_per_cm_per_sr": 3300, "total_efficiency_1e-9_per_cm_per_sr": 5700, "lines": [{"frequency_cm-1": 74, "symmetry": "E", "area_percent_of_strongest": 1, "kinetic_energy_and_motion": "Se 46%, Zn 27%, In 25%"}, {"frequency_cm-1": 97, "symmetry": "B", "area_percent_of_strongest": 2, "kinetic_energy_and_motion": "Se 42%, Zn 35%, In 16%"}, {"frequency_cm-1": 105, "symmetry": "E", "area_percent_of_strongest": 10, "kinetic_energy_and_motion": "Se 74%"}, {"frequency_cm-1": 108, "symmetry": "B", "area_percent_of_strongest": 16, "kinetic_energy_and_motion": "Se 58%, In 30%"}, {"frequency_cm-1": 140, "symmetry": "A", "area_percent_of_strongest": 100, "kinetic_energy_and_motion": "Se 100%"}, {"frequency_cm-1": 185, "symmetry": "A", "area_percent_of_strongest": 20, "kinetic_energy_and_motion": "Se 100%"}, {"frequency_cm-1": 190, "symmetry": "E", "area_percent_of_strongest": 2, "kinetic_energy_and_motion": "Zn 55%, Se 41%; stretches Zn–Se"}, {"frequency_cm-1": 203, "symmetry": "A", "area_percent_of_strongest": 9, "kinetic_energy_and_motion": "Se 100%"}, {"frequency_cm-1": 211, "symmetry": "B", "area_percent_of_strongest": 7, "kinetic_energy_and_motion": "Se 61%, In 29%"}, {"frequency_cm-1": 212, "symmetry": "B", "area_percent_of_strongest": 4, "kinetic_energy_and_motion": "Se 63%, Zn 34%; stretches Zn–Se"}, {"frequency_cm-1": 215, "symmetry": "E", "area_percent_of_strongest": 3, "kinetic_energy_and_motion": "Se 62%, In 37%"}, {"frequency_cm-1": 343, "symmetry": "E", "area_percent_of_strongest": "<1", "kinetic_energy_and_motion": "Al 83%, Se 16%; stretches Al–Se"}, {"frequency_cm-1": 367, "symmetry": "B", "area_percent_of_strongest": "<1", "kinetic_energy_and_motion": "Al 83%, Se 15%; stretches Al–Se"}], "optical_modes_by_where_symmetry_allows_them": {"Raman": "3A", "Raman and infrared": "5B + 5E"}, "mean_electronic_permittivity": 6.34}, "structure": {"cell": {"a": 5.557, "c": 11.404}, "sites": [["Zn", "2a", 0, 0, 0], ["In", "2c", 0, 0.5, 0.25], ["Al", "2b", 0, 0, 0.5], ["Se", "8g", 0.2195, 0.2703, 0.6249]], "relaxed_in": "r²SCAN+rVV10", "starting_structure": "a calculated one from the Open Quantum Materials Database"}, "ground_state": {"method": "r²SCAN+rVV10", "program": "dft", "energy_above_hull_meV_per_atom": 2, "magnetic_order": "none"}, "notes_on_the_results": {"notes": ["In the vibration at 140 cm⁻¹, with the largest move of an atom taken as 0.1 Å, the first-order changes of length include +0.03 Å for Al–Se (2.40 Å long), +0.05 Å for Zn–Se (2.47 Å long) and +0.04 Å for In–Se (2.59 Å long).", "With a least direct gap of only 2.08 eV in r²SCAN+rVV10, the Raman strengths are rough, and in our test a gap of 1.2 eV gave ZnO the wrong strongest line. They grow fast as a gap narrows, so any error in the gap shows in them, and a laser of 2.33 eV that is near the real gap, or above it, gives other strengths, by resonance.", "Polar modes are given at their transverse frequencies, with only the Raman area that is scattered within about 15 cm⁻¹ of those. Their longitudinal and oblique waves scatter at other frequencies, up to 385 cm⁻¹, and are left out of the lines, the total and the shares."]}, "run_times": {"this_property": ["r²SCAN+rVV10 finite-difference Γ-point phonons with their ground state (7 atoms, 75 k-points): 34 s on 16 vCPUs (AMD EPYC).", "r²SCAN DFPT permittivity and Born charges with their ground state (7 atoms, 75 k-points, further k-points of its own for the field's response): 12 s on 16 vCPUs (AMD EPYC).", "r²SCAN DFPT Raman tensors and χ⁽²⁾ with their ground state (7 atoms, 4×4×4 k-mesh, 7×7×7 k-mesh for the density and further k-points of its own for the field's response): 2.2 min on 16 vCPUs (Intel Xeon).", "Together these used 48 vCPU-minutes."]}}